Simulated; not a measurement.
{"formula": "MgSiO3", "space_group": "R-3", "property": "point defect", "of": {"defect": "interstitial H"}, "method": {"name": "DD-RSH-CAM supercell at one k-point, with the atoms held where r²SCAN left them after a search in PBEsol, and corrected for its size", "program": "VASP 6.6.1, with our DFT code for the band gap and the permittivities, and pydefect 0.10.1 for the correction", "known_error": "Hydrogen's levels were 0.13 eV from measured ones on average in eight semiconductors, though in wide gaps it came out deep where a shallow state is also seen."}, "notes": ["Charges from +1 to −1 were calculated, in a supercell of 80 atoms whose images lie 9.5 Å apart. There, at one mean-value k-point, away from Γ, VASP relaxed ten defect structures with PBEsol, and then, with r²SCAN, the best at each charge that the defect held. A relaxation stops, often at its first step in the second functional, once it is predicted to gain under 4 meV more in the first or 8 meV in the second, and that gain is counted. One that runs out of steps may have up to 50 meV left. The size correction (after Kumagai and Oba) uses a static permittivity of 9.2 to 9.3 by axis.", "Only its likeliest places were calculated, so a lower one may have been missed. Only the nearest neighbours are listed, so longer bonds may be left out.", "In our tests on nine oxides of Zn, Cd or main-group metals, DD-RSH-CAM's gap was always wider than the measured one, by 0.7 eV on average. So this gap may be too wide, and levels may lie nearer one edge or both than is given.", "The remaining notes are on the crystal's structure and ground state.", "The gap in r²SCAN is typically 20 to 30% too narrow, by our tests."], "structure": {"cell": {"a": 4.731, "c": 13.562}, "sites": [["Mg", "6c", 0, 0, 0.1404], ["Si", "6c", 0, 0, 0.3422], ["O", "18f", 0.0113, 0.3807, 0.9264]], "relaxed_in": "r²SCAN", "starting_structure": "a calculated one from the Materials Project"}, "values": {"host_band_gap_eV": 10.2, "stable_charges": [1, -1], "transition_levels": [{"charges": "+1/-1", "above_valence_band_eV": 7.47, "below_conduction_band_eV": 2.73}]}, "ground_state": {"method": "r²SCAN", "program": "our DFT code", "energy_above_hull_meV_per_atom": 109, "magnetic_order": "none"}, "notes_on_the_results": {"notes": ["VASP then ran DD-RSH-CAM on three of the defect's structures and on the perfect cell, with the atoms held. Those are the states that were stable in r²SCAN or might become so, and the hybrid hasn't tested any other charge. The valence-band top is the perfect cell's highest level, moved by r²SCAN's step from its k-point to the true top, and the gap of 10.2 eV is DD-RSH-CAM's by our DFT code. DD-RSH-CAM's share of exact exchange falls from 100% at short range to 33% at long range, which is the inverse of the crystal's electronic permittivity, and is half way between at 0.3 Å.", "As the Fermi level rises through the gap, the defect's charge goes from +1 to −1. (+1/−1) lies 7.47 eV above the valence-band top and 2.73 eV below the conduction-band bottom. It takes more than one electron at once (negative U), and there the charge 0 lies 0.44 eV higher.", "Counting from the valence-band top, the study from r²SCAN's energies, in HSE06's gap of 8.1 eV, has (+1/−1) at 5.89 eV. That puts (+1/−1) 2.25 eV below HSE06's conduction-band bottom.", "At a charge of +1, it has 1 O at 1.00 Å. At a charge of −1, it has 1 Si at 1.48 Å.", "The remaining notes are on the crystal's structure and ground state.", "The crystal lies 109 meV per atom above another structure of this formula, a measured one (COD 1548551) in space group P2_1/c."]}, "run_times": {"this_property": ["Our DFT code, r²SCAN DFPT permittivity and Born charges with their ground state (10 atoms, 100 k-points, further k-points of its own for the field's response): 3 s on 16 vCPUs (AMD EPYC).", "Our DFT code, RPA@r²SCAN dielectric matrix at one q-point with its ground state (10 atoms, 9 k-points, 786 empty bands, 150 eV screening cutoff): 12 s on 4 vCPUs (Intel Xeon).", "Our DFT code, DD-RSH-CAM single point (10 atoms, 4×4×4 k-mesh): 8 s on 16 vCPUs (AMD EPYC).", "Our DFT code, DD-RSH-CAM's screened stand-in single point with band energies (10 atoms, 4×4×4 k-mesh, bands at 1 k-point): 11 s on 16 vCPUs (AMD EPYC).", "Our DFT code, r²SCAN single point (10 atoms, 100 k-points): 5 s on 4 vCPUs (AMD EPYC).", "Our DFT code, HSE06 single point with band energies (10 atoms, 4×4×4 k-mesh, bands at 1 k-point): 11 s on 16 vCPUs (AMD EPYC).", "Our DFT code, r²SCAN single point with band energies (10 atoms, 6×6×6 k-mesh, bands at 4 k-points): 7 s on 4 vCPUs (AMD EPYC).", "Our DFT code, r²SCAN DFPT Γ-point phonons, permittivity and Born charges with their ground state (10 atoms, 100 k-points, further k-points of its own for the field's response): 11 s on 16 vCPUs (AMD EPYC).", "pydefect, finite-size charge corrections, 12 runs: 2 s each on 4 vCPUs (AMD EPYC), summing to 24 s.", "Its runs, timed or not, include those on the perfect crystal, and the semilocal search for the defect's structures."]}}